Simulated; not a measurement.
{"formula": "CoAl", "space_group": "Pm-3m", "property": "relaxed structure and ground state", "method": {"name": "r²SCAN+D4", "program": "dft", "in_general": "The crystal is relaxed with density functional theory in a plane-wave PAW code, using r²SCAN+D4, with spin. That is r²SCAN, a meta-GGA functional, with the D4 correction for dispersion forces. DFT starts from a learned potential's guess (PET-MAD or PET-OMat) where that lies near the starting structure, and from the starting structure too where the guess goes far. A few collinear magnetic orders are tried wherever a moment survives, and the relaxation keeps the starting symmetry unless such an order lowers it. All this is at 0 K, for perfectly ordered crystals, without zero-point energy, spin–orbit coupling or a Hubbard U. D4 adds an attraction between pairs of atoms, whose strength goes by their elements, their numbers of neighbours and their estimated charges, and a term for triples. For many elements the pairs' strength can change abruptly with the number of neighbours, which put steps of up to 40 meV per atom in the energies of their measured crystals as we scaled the cells. Such steps turned up with Be, Na, Mg, K, Ca, Cr, Mn, Fe, Co, Ni, Rb, Sr, Tc, Ru, Pd, In, Sn, Cs, Ba, Eu, Re, Os, Tl and Pb, though seldom with some of them. Smaller ones, of up to about 7 meV per atom, also turned up with some of the other elements, most often Mo and W.", "caveats": ["In our tests, without D4, r²SCAN made most magnetic metals' net moments too large, a few by over half. A weak moment can be several times too large, and even a large one may not be real.", "r²SCAN puts the magnetic metals Cr, Fe and Co too low in energy beside many of their compounds, so one that has been made can seem unstable, most of all where that element is among its competing phases. In our tests, the formation energies of CoSb, Co₂P, Zr₂Co, HfCo₂, FeGe, FeSi and Cr₃Si lay about 0.1 to 0.2 eV per atom above measured ones, but those of Pt's alloys with Cr or Fe (CrPt₃, FePt, FePt₃ and Fe₃Pt) lay about as far below."]}, "notes": ["r²SCAN puts the magnetic metals Cr, Fe and Co too low in energy beside many of their compounds, so one that has been made can seem unstable, most of all where that element is among its competing phases. In our tests, the formation energies of CoSb, Co₂P, Zr₂Co, HfCo₂, FeGe, FeSi and Cr₃Si lay about 0.1 to 0.2 eV per atom above measured ones, but those of Pt's alloys with Cr or Fe (CrPt₃, FePt, FePt₃ and Fe₃Pt) lay about as far below.", "In our tests, without D4, r²SCAN made most magnetic metals' net moments too large, a few by over half. A weak moment can be several times too large, and even a large one may not be real.", "The dispersion term of r²SCAN+D4 can change abruptly with an atom's number of neighbours. As we scaled measured crystals' cells, this put steps of up to 9 meV per atom in the energies of some with Co. We didn't check this crystal or its elements' references for such a step. One could make its cell and energy wrong."], "caution": "Some of these results are doubtful; see the notes after them.", "structure": {"cell": {"a": 2.824}, "sites": [["Co", "1a", 0, 0, 0], ["Al", "1b", 0.5, 0.5, 0.5]], "relaxed_in": "r²SCAN+D4", "starting_structure": "a calculated one from the Open Quantum Materials Database", "before_relaxation": {"space_group": "Pm-3m", "cell": {"a": 2.82}, "sites": [["Co", "1a", 0, 0, 0], ["Al", "1b", 0.5, 0.5, 0.5]]}}, "values": {"volume_Å3_per_atom": 11.26, "density_g_per_cm3": 6.33, "formation_energy_eV_per_atom": -0.555, "band_gap_eV": 0.0, "magnetic_order": "antiferromagnetic", "net_spin_moment_μB_per_formula_unit": 0.0, "largest_atomic_spin_moment_μB": 0.56}, "notes_on_the_results": {"notes": ["Relaxed CoAl: space group Pm-3m, 2 atoms in the primitive cell, 11.26 Å³ per atom, 6.33 g/cm³", "Neighbours: Co has 8 Al at 2.45 Å and 6 Co at 2.82 Å. Al has 8 Co at 2.45 Å and 6 Al at 2.82 Å.", "Formation energy: −0.555 eV per atom, from ferromagnetic fcc Co (space group Fm-3m; r²SCAN+D4 puts this form 26 meV per atom lower than hcp Co) and fcc Al (space group Fm-3m).", "Magnetism: antiferromagnetic, with no net moment. Spins are opposed in 2/3 of the Co–Co pairs at 2.82 Å and in 2/3 at 3.99 Å. The spins form alternating (110) layers, 2.0 Å apart. The moments within atomic spheres, whose radii are about 0.4 of each atom's shortest bond and so grow with it, are Co ±0.56 μB.", "This is the lowest state found from six collinear starts. On the structure relaxed from parallel spins, rougher runs with fewer k-points give the states these energies in meV per Co, by the share of Co–Co pairs that are opposed: 1/3 at 2.82 Å (0.4 μB on Co), −12.9; this order (2/3 at 2.82 Å), −12.4; half at 2.82 Å (0.4 μB on Co), −9.0; parallel (0.1 μB on Co), 0. With each relaxed and with the full k-points, this state lies 18.7 meV per Co below parallel spins. The order that is lowest in the list has no final run to set against this one, so the pattern of the opposed spins is in doubt. The list leaves out the state without moments, which lies at +0.9.", "This order strains the crystal by up to 1.6%, which is averaged out in the structure above.", "Band gap (r²SCAN+D4): none, so it is a metal. Its electrons could fill whole bands, but these overlap the next by at least 1.53 eV. The density of states at the Fermi level, averaged over about 0.1 eV, is 0.18 per eV per atom."], "on_the_method": {"caveats": ["The order that is lowest in the list has no final run to set against this one, so the pattern of the opposed spins is in doubt."]}}, "run_times": {"this_calculation": ["r²SCAN+D4 single point, 9 runs: from 4 s (2 atoms, 500 k-points, spin-polarised) to 9 s (4 atoms, 1,728 k-points, spin-polarised, light settings) on 4 vCPUs (AMD EPYC), summing to 50 s.", "r²SCAN+D4 single point (8 atoms, 864 k-points, spin-polarised, light settings): 23 s on 16 vCPUs (Intel Xeon).", "r²SCAN+D4 relaxation, 4 runs (spin-polarised): from 8 s (4 atoms, 800 k-points, 5 steps) to 14 s (2 atoms, 9,826 k-points, 4 steps) on 4 vCPUs (AMD EPYC), summing to 43 s.", "r²SCAN+D4 relaxation (4 atoms, 5,488 k-points, spin-polarised, 5 steps): 27 s on 16 vCPUs (Intel Xeon).", "r²SCAN+D4 single point with band energies (4 atoms, 5,488 k-points, bands at 405 k-points, spin-polarised): 15 s on 16 vCPUs (Intel Xeon).", "Together these used 24 vCPU-minutes."]}}